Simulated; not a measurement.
{"property": "formation energy and charge levels of a defect in a 2D semiconductor or insulator", "host": "monolayer MoS₂ (2H) under 4% biaxial tension", "formula": "MoS2", "defect": "Fe on a site of Mo", "symbol": "Fe_Mo", "series": ["Atoms on a site of Mo, in monolayer MoS₂ under 4% biaxial tension, with what is put in changing", "Fe_Mo in monolayer MoS₂, with the biaxial strain changing"], "method": "Plane-wave PAW DFT in our DFT code, on a free-standing monolayer that repeats only in its plane, with no symmetry and no vibrations. r²SCAN+rVV10 made 79 rough relaxations in a cell of 48 sites at one k-point, from different sites, remade bonds, random moves and net spins, and from the lowest neutral shapes among 120 relaxations in a learned potential. The search had no starts from the learned potential PET-MAD. In 3,051 other cases its starts gave a neutral form over 0.1 eV (4% of a typical gap) below the other first starts' in 1.0%, and such a form of another defect in 2.4%. That test covered only neutral states. r²SCAN+rVV10 relaxed the lowest few at each charge in the main cell of 108 sites at Γ, and HSE06, which has no dispersion here, relaxed the lowest few of those, and each charge's shape at the next. r²SCAN+rVV10 also tried HSE06's lowest. rev-vdW-DF2 relaxed only r²SCAN+rVV10's lowest, or failing that HSE06's. Each of these three functionals has its own lattice, which is strained and held. Forces were brought under 0.025 eV/Å. The charges from −2 to +2 were tried. The screened hybrid is a single point on HSE06's structure. It is r²SCAN with a share of exact exchange that follows the sheet's calculated screening, from 5% at short range to 100% at long range. Spin–orbit coupling is only in the values that name it, which are single points with any moment along the normal. Each listed charge's lowest state in the main cell was tested by our DFT code's search for lower electronic states. A charged cell is corrected to a lone defect by our own form of the dielectric-slab correction (after Komsa and others, Phys. Rev. X 4, 031044), with r²SCAN+rVV10's static polarisabilities and the far atoms' potentials.", "lab_check_and_known_error": "This kind missed its lab check for levels, sites and ionisation energies, and passed it for the type of doping. The levels were measured by tunnelling in Mo and W dichalcogenides on substrates, while these sheets are free, and are themselves uncertain by 0.1 to 0.35 eV. With spin–orbit shifts added, HSE06's one-electron levels missed 21 measured depths by 0.30 eV on average (14% of the gap, against a mark of 10%), mostly by being shallower, and ordered 87% of clearly different pairs rightly. Its charge transition levels missed 12 by 0.29 eV (15%), the screened hybrid's by 0.27 (14%), and both ordered only 55% rightly. HSE06 had the measured type of doping in 24 of 26 cases, and the site, shape or spin in 10 of 14, some of them measured on thicker crystals, and two hosts' ionisation energies missed by 3% on average. Before doubtful measurements were set aside those were 25 of 29, 10 of 15 and, for three hosts, 6%. No formation energy was checked against a measurement. In r²SCAN+rVV10, and mostly in Mo and W dichalcogenides, a cell about twice as large moved formation energies and levels by 0.02 eV on average (under 1% of the mean energy or gap), though a shallow carrier's can move by 0.2. In that functional VASP repeated 49 formation energies to 0.02 eV on average (0.7% of their mean size), and 99 levels to under 0.01 eV (0.3% of the gap). In 59 cases from across this kind, a search with three times the starts found an HSE06 state that was over 0.1 eV lower (4% of a typical gap) at 10 of 195 charges, by up to 0.85 eV, though at none in a Mo or W dichalcogenide.", "definitions": "A defect counts as named while its guests stay near their sites and no other atom leaves its own by most of a bond. Other defects of the same atoms, such as swaps, weren't searched in full. Charge transition levels are thermodynamic, between the lowest shapes and spins found at each charge, and include the weakly screened energy of charging a sheet in vacuum. Of the band gaps, only the screened hybrid's and G₀W₀'s have that energy too, so a level just beyond another method's edge (a negative depth) can be inside a free sheet's gap. The screened hybrid's depths can be a few tenths of an eV too large, as its gap is mostly wider than G₀W₀'s and lacks spin–orbit coupling. A substrate or a dielectric would narrow the gap, and make donors and acceptors shallower. A carrier spreads over the cell if its mean weight on the outer half of the atoms is over 60% of that on all. A charge that is only such a carrier isn't counted, and a method that doesn't hold a charge has no value for its levels. A defect that is positive at mid-gap acts as a donor, and one that is negative as an acceptor, while a neutral one may still be a deep trap. There two charges are given where a level lies within 0.1 eV, and a neutral defect's spread carrier counts as given up. The screening length is 2π times the in-plane polarisability. One-electron levels are Kohn–Sham eigenvalues above that method's valence band, aligned by the far atoms with no charge correction. They're among the ten bands on either side of the last filled one, less those that spread over the cell. Without spin or spin–orbit coupling each holds two electrons. HSE06's solid reservoirs have r²SCAN+rVV10's cells, which are scaled to its own minimum unless they hold layers, chains or molecules. In a limit that is rich in one of the host's elements, the monolayer sets the other's, and no further compound is considered. A method in which the monolayer is unstable against its elements has no such limits. Heights count from the bent sheet, and nearest atoms are in Å from the defect's middle, with z along the normal. Moments are Hirshfeld's. A small v is a vacancy.", "notes": ["The functionals differ over magnetic metals, and HSE06 suits them least, so formation energies from metallic Fe are less sure, though the levels don't rest on that. In HSE06, r²SCAN+rVV10 and rev-vdW-DF2 that metal has 2.9, 2.6 and 2.1 μB, and a cohesion of 3.3, 4.9 and 5.0 eV an atom.", "Fe_Mo(+1) has opposed moments in HSE06, which favours them, so it may be a broken-symmetry stand-in for the true spin state. Its largest moment is 3.3 μB there, and 2.7 in r²SCAN+rVV10.", "Fe_Mo(+1) has its Fe 0.15 Å from the site in r²SCAN+rVV10, from which rev-vdW-DF2 starts, against HSE06's 0.02.", "Fe_Mo(+1) ended with other moments in rev-vdW-DF2 than it started with.", "Fe_Mo(0) has opposed moments in HSE06, which favours them, so it may be a broken-symmetry stand-in for the true spin state. Its largest moment is 3.6 μB there, and 3.4 in r²SCAN+rVV10.", "Fe_Mo(0) ended with other moments in rev-vdW-DF2 than it started with.", "Fe_Mo(-1) has opposed moments in HSE06, which favours them, so it may be a broken-symmetry stand-in for the true spin state. Its largest moment is 3.7 μB there, and 3.5 in r²SCAN+rVV10.", "Fe_Mo(-1) ended with other moments in rev-vdW-DF2 than it started with.", "In HSE06 the level to the charge +2 lies well inside the valence band, and isn't listed.", "In HSE06 the level to the charge -2 lies well inside the conduction band, and isn't listed.", "In the screened hybrid the charge +1 is stable over less than 0.15 eV, which is within the method's error."], "host_values": {"lattice_constants_Å": {"HSE06": [3.276], "r²SCAN+rVV10": [3.299], "rev-vdW-DF2": [3.297]}, "bonds_in_HSE06_Å": {"Mo–S": [2.42]}, "band_gap_eV": {"HSE06": 1.29, "screened hybrid": 1.76, "r²SCAN+rVV10": 0.88, "rev-vdW-DF2": 0.9, "r²SCAN+rVV10 with spin–orbit coupling": 0.88}, "valence_band_from_the_vacuum_eV": {"HSE06": -6.16, "screened hybrid": -6.36, "r²SCAN+rVV10": -5.9, "rev-vdW-DF2": -5.94, "r²SCAN+rVV10 with spin–orbit coupling": -5.9}, "static_screening_length_in_r²SCAN+rVV10_Å": 46.4, "formation_energy_eV_per_formula_unit": {"HSE06": -2.77, "r²SCAN+rVV10": -2.63, "rev-vdW-DF2": -2.54}}, "formation_energy_when_neutral_eV": {"from bcc Fe and bcc Mo": {"HSE06": 3.19, "r²SCAN+rVV10": 3.34, "rev-vdW-DF2": 2.96}, "on the two limits": "They are lower bounds, since a guest's own compounds with the host's elements may form first, which can raise them by several eV.", "Mo-rich, with Fe from bcc Fe": {"HSE06": 3.19, "r²SCAN+rVV10": 3.34, "rev-vdW-DF2": 2.96}, "S-rich, with Fe from bcc Fe": {"HSE06": 0.42, "r²SCAN+rVV10": 0.71, "rev-vdW-DF2": 0.42}}, "charge_with_the_Fermi_level_at_mid_gap": {"HSE06": "0", "screened hybrid": "0", "r²SCAN+rVV10": "0", "rev-vdW-DF2": "0"}, "charges_stable_within_the_gap": {"HSE06": [0, -1], "screened hybrid": [1, 0, -1]}, "charge_transition_levels": [{"transition": "(+1/0)", "caution": "Some of these results are doubtful; see the notes after them.", "from_the_vacuum_eV": {"HSE06": -6.5, "screened hybrid": -6.3, "r²SCAN+rVV10": -6.13, "rev-vdW-DF2": -5.98, "r²SCAN+rVV10 with spin–orbit coupling": -6.12}, "above_the_valence_band_eV": {"HSE06": -0.35, "screened hybrid": 0.06, "r²SCAN+rVV10": -0.23, "rev-vdW-DF2": -0.04, "r²SCAN+rVV10 with spin–orbit coupling": -0.23}, "below_the_conduction_band_eV": {"HSE06": 1.63, "screened hybrid": 1.69, "r²SCAN+rVV10": 1.11, "rev-vdW-DF2": 0.94, "r²SCAN+rVV10 with spin–orbit coupling": 1.1}, "notes_on_the_results": {"caution": ["At the charge +1 the carrier is lower when spread over the cell in HSE06, where a higher state that holds it is counted."]}}, {"transition": "(0/-1)", "from_the_vacuum_eV": {"HSE06": -5.19, "screened hybrid": -5.16, "r²SCAN+rVV10": -5.18, "rev-vdW-DF2": -5.1, "r²SCAN+rVV10 with spin–orbit coupling": -5.18}, "above_the_valence_band_eV": {"HSE06": 0.97, "screened hybrid": 1.2, "r²SCAN+rVV10": 0.72, "rev-vdW-DF2": 0.84, "r²SCAN+rVV10 with spin–orbit coupling": 0.72}, "below_the_conduction_band_eV": {"HSE06": 0.32, "screened hybrid": 0.56, "r²SCAN+rVV10": 0.16, "rev-vdW-DF2": 0.06, "r²SCAN+rVV10 with spin–orbit coupling": 0.15}}], "agreement_of_the_methods": "HSE06, r²SCAN+rVV10 and rev-vdW-DF2 agree on the sign of the formation energy from the elements, and span 0.38 eV, or 11% of the largest. HSE06, screened hybrid, r²SCAN+rVV10 and rev-vdW-DF2 agree on its charge at mid-gap. From the vacuum, the 4 functionals' (+1/0) levels span 0.52 eV, or 40% of HSE06's gap. From the vacuum, the 4 functionals' (0/-1) levels span 0.09 eV, or 7% of HSE06's gap.", "states": [{"charge": 1, "method": "HSE06", "net_spin_μB": 1, "structure": "One Fe lies on a site of Mo, with 6 S at 2.36 (×2), 2.45 (×2) and 2.48 (×2) Å and 6 Mo at 3.31, 3.33 (×2) and 3.36 (×3) Å.", "largest_moments_μB": ["Fe 3.31", "Mo -0.45", "Mo -0.44", "Mo -0.38", "Mo -0.37", "Mo -0.36", "Mo -0.36"], "Bader_charges_e": ["Fe +1.14"], "one_electron_levels_in_the_gap_eV": {"HSE06": ["0.40: up, empty, 82% on S, 14% on Fe", "0.74: up, empty, 66% on Mo, 32% on S", "0.78: up, empty, 66% on Mo, 31% on S", "1.01: up, empty, 72% on Mo, 25% on S", "1.01: down, empty, 81% on Mo, 19% on S"], "r²SCAN+rVV10 with spin–orbit coupling": ["0.25: empty", "0.29: empty", "0.40: empty", "0.48: empty", "0.64: empty", "0.67: empty"]}, "charge_correction_eV": 0.69, "nearest_atoms": ["Fe 0.00 0.00 0.00", "S -0.01 1.87 1.43", "S -0.01 1.87 -1.43", "S 1.68 -0.96 1.49", "S 1.68 -0.96 -1.50", "S -1.72 -0.97 1.50", "S -1.72 -0.97 -1.50", "Mo 1.68 -2.86 0.00", "Mo -1.71 -2.86 0.00", "Mo 3.34 -0.02 0.00", "Mo -1.68 2.91 0.00", "Mo -3.36 -0.02 0.00", "Mo 1.66 2.91 0.00"], "next_states_found": [{"higher_by_eV": {"HSE06": 0.61}, "net_spin_μB": 3, "structure": "One Fe lies 0.06 Å along the normal and 0.66 Å sideways from a site of Mo, with 6 S at 2.28 (×2), 2.33 (×2), 2.49 and 2.79 Å and 3 Mo at 2.88 (×2) and 3.40 Å. Of the host's atoms, these have drawn together: S–S from 3.02 to 2.08 Å. Its moments are opposed (a broken-symmetry state), so this isn't a true gap between multiplets."}]}, {"charge": 0, "method": "HSE06", "net_spin_μB": 2, "structure": "One Fe lies on a site of Mo, with 6 S at 2.49 Å and 6 Mo at 3.34 Å.", "largest_moments_μB": ["Fe 3.65", "Mo -0.42", "Mo -0.42", "Mo -0.42", "Mo -0.42", "Mo -0.42", "Mo -0.42"], "Bader_charges_e": ["Fe +1.24"], "one_electron_levels_in_the_gap_eV": {"HSE06": ["0.95 (×2): up, empty, 65% on Mo, 31% on S", "1.17: up, empty, 75% on Mo, 22% on S", "1.09: down, empty, 81% on Mo, 19% on S"], "r²SCAN+rVV10 with spin–orbit coupling": ["0.44: empty", "0.48: empty", "0.68: empty"]}, "nearest_atoms": ["Fe 0.00 0.00 0.00", "S 0.00 1.97 -1.51", "S -1.71 -0.99 1.51", "S 1.71 -0.99 -1.51", "S -1.71 -0.99 -1.51", "S 0.00 1.98 1.51", "S 1.71 -0.99 1.51", "Mo -1.70 -2.87 0.00", "Mo -1.64 2.91 0.00", "Mo 1.70 -2.87 0.00", "Mo 1.64 2.91 0.00", "Mo -3.34 -0.04 0.00", "Mo 3.34 -0.04 0.00"], "next_states_found": [{"higher_by_eV": {"HSE06": 0.16}, "net_spin_μB": 4, "structure": "One Fe lies 0.11 Å sideways from a site of Mo, with 6 S at 2.46 (×2) and 2.51 (×4) Å and 4 Mo at 3.27 (×2) and 3.33 (×2) Å. Its moments are opposed (a broken-symmetry state), so this isn't a true gap between multiplets."}, {"higher_by_eV": {"HSE06": 0.67}, "net_spin_μB": 2, "structure": "One Fe lies 0.08 Å sideways from a site of Mo, with 6 S at 2.36 Å and 6 Mo at 3.27 (×2), 3.36 (×2) and 3.39 (×2) Å. Its moments are opposed (a broken-symmetry state), so this isn't a true gap between multiplets."}]}, {"charge": -1, "method": "HSE06", "net_spin_μB": 3, "structure": "One Fe lies on a site of Mo, with 6 S at 2.48 Å and 6 Mo at 3.32 (×4) and 3.37 (×2) Å.", "largest_moments_μB": ["Fe 3.69", "Mo -0.46", "Mo -0.46", "Mo -0.37", "Mo -0.36", "S 0.10", "S 0.10"], "Bader_charges_e": ["Fe +1.25"], "one_electron_levels_in_the_gap_eV": {"HSE06": ["0.30: up, filled, 65% on Mo, 32% on S", "1.10: up, empty, 64% on Mo, 33% on S", "1.18: up, empty, 74% on Mo, 24% on S", "0.21: down, filled, 57% on Mo, 32% on S, 11% on Fe"], "r²SCAN+rVV10 with spin–orbit coupling": ["0.10: filled", "0.16 (×2): filled", "0.32: filled", "0.62: empty", "0.71: empty"]}, "charge_correction_eV": 0.71, "nearest_atoms": ["Fe 0.00 0.00 0.00", "S 0.04 1.97 1.50", "S 1.73 -0.95 -1.50", "S 0.04 1.97 -1.50", "S 1.73 -0.95 1.50", "S -1.71 -0.99 -1.52", "S -1.71 -0.99 1.52", "Mo -1.58 2.93 0.00", "Mo -3.32 -0.03 0.00", "Mo 1.75 -2.83 0.00", "Mo -1.69 -2.86 0.00", "Mo 1.72 2.90 0.00", "Mo 3.37 0.04 0.00"], "next_states_found": [{"higher_by_eV": {"HSE06": 0.12}, "net_spin_μB": 5, "structure": "One Fe lies 0.07 Å sideways from a site of Mo, with 6 S at 2.46 (×2), 2.50 (×2) and 2.52 (×2) Å and 6 Mo at 3.27, 3.30, 3.34, 3.36 and 3.42 (×2) Å. Its moments are opposed (a broken-symmetry state), so this isn't a true gap between multiplets."}, {"higher_by_eV": {"HSE06": 0.45}, "net_spin_μB": 3, "structure": "One Fe lies 0.18 Å sideways from a site of Mo, with 6 S at 2.36 (×4) and 2.61 (×2) Å and 4 Mo at 3.19 (×2) and 3.35 (×2) Å. Its moments are opposed (a broken-symmetry state), so this isn't a true gap between multiplets."}]}], "lowest_neutral_shapes_of_the_search": [{"method": "r²SCAN+rVV10, roughly, in the small cell", "above_the_lowest_eV": 0.0, "net_spin_μB": 2, "structure": "One Fe lies on a site of Mo, with 6 S at 2.48 Å and 6 Mo at 3.32 (×3) and 3.34 (×3) Å."}, {"method": "r²SCAN+rVV10, roughly, in the small cell", "above_the_lowest_eV": 0.32, "net_spin_μB": 0, "structure": "One Fe lies 0.23 Å sideways from a site of Mo, with 6 S at 2.26 (×2) and 2.34 (×4) Å and 4 Mo at 3.13 (×2) and 3.29 (×2) Å."}, {"method": "r²SCAN+rVV10, roughly, in the small cell", "above_the_lowest_eV": 0.8, "net_spin_μB": 2, "structure": "One Fe lies 0.12 Å along the normal and 0.77 Å sideways from a site of Mo, with 5 S at 2.27 (×2), 2.30 (×2) and 2.36 Å and 3 Mo at 2.74, 2.79 and 3.39 Å. From it, that site's other neighbours are 1 S at 3.10 Å. Of the host's atoms, these have drawn together: S–S from 3.04 to 2.07 Å."}], "run_times": ["r²SCAN+rVV10 single point in our DFT code (48 atoms): 20 s on 4 vCPUs (AMD EPYC).", "r²SCAN+rVV10 rough relaxations of the search, up to eight in turn, in our DFT code, 19 runs (48 atoms): 49 to 1,338 s each on 4 vCPUs (AMD EPYC 9755).", "relaxations with a learned potential, and not DFT (48 atoms): 6 s on one shared H100.", "r²SCAN+rVV10 single point in our DFT code, 6 runs (108 atoms): 31 to 175 s each on 16 vCPUs (AMD EPYC, AMD EPYC 9755, Intel Xeon 6975P-C).", "r²SCAN+rVV10 relaxation in our DFT code, 16 runs (108 atoms): 141 to 279 s each on 16 vCPUs (AMD EPYC 9755).", "HSE06 single point in our DFT code (108 atoms): 11 s on one H200.", "HSE06 relaxation in our DFT code, 21 runs (108 atoms): 14 to 38 s each on one H100.", "HSE06 search for a lower electronic state in our DFT code, 4 runs (108 atoms): 41 to 72 s each on one H100.", "r²SCAN+rVV10 search for a lower electronic state in our DFT code, 4 runs (108 atoms): 501 to 970 s each on 16 vCPUs (AMD EPYC 9755).", "screened hybrid single point in our DFT code (108 atoms): 25 s on one H200.", "screened hybrid single point with a search for a lower electronic state in our DFT code, 4 runs (108 atoms): 104 to 153 s each on one H100.", "rev-vdW-DF2 single point in our DFT code (108 atoms): 31 s on 16 vCPUs (AMD EPYC).", "rev-vdW-DF2 relaxation with a search for a lower electronic state in our DFT code, 4 runs (108 atoms): 278 to 399 s each on 16 vCPUs (AMD EPYC 9755, Intel Xeon 6975P-C).", "r²SCAN+rVV10 spin–orbit single point in our DFT code (108 atoms): 10 s on one H200.", "r²SCAN+rVV10 spin–orbit single point with a search for a lower electronic state in our DFT code, 4 runs (108 atoms): 38 to 59 s each on one H100."]}